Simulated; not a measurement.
{"formula": "K4NaF5", "space_group": "R-3m", "property": "relaxed structure and formation energy", "method": {"name": "r²SCAN", "program": "dft", "known_error": "On oxides and halides in our tests, it missed measured formation enthalpies by 0.07 eV per atom and volumes by 1% on average. Its competing phases and elements may have used any of our builds. Put on one zero, their energies agreed within 0.13 meV per atom in nine of ten, but about one magnetic run in fifty ended in another state."}, "notes": ["A learned potential took the relaxation's first steps, and DFT finished it. No distortion of lower symmetry was looked for, except any that an order of spins or orbitals brings, so the crystal may be unstable against one.", "The hull is built from a list of measured and predicted phases of these elements, in the same method. Most of those were relaxed by a learned potential and then loosely by DFT, which in a few left the potential's cell as it was.", "A label such as K1 counts that element's sites, in the structure's order.", "The formation energy is relative to bcc K, bcc Na and F₂ molecules.", "Our list of phases has no other structure of this formula, so none was compared.", "The gap of a halide in r²SCAN is typically 25 to 35% too narrow, by our tests."], "structure": {"cell": {"a": 3.647, "c": 45.222}, "sites": [["K", "6c", 0, 0, 0.2017], ["K", "6c", 0, 0, 0.3951], ["Na", "3a", 0, 0, 0], ["F", "3b", 0, 0, 0.5], ["F", "6c", 0, 0, 0.0967], ["F", "6c", 0, 0, 0.3065]], "relaxed_in": "r²SCAN", "before_relaxation": {"source": "a calculated one from the Alexandria database", "space_group": "R-3m", "cell": {"a": 3.721, "c": 45.818}, "sites": [["K", "6c", 0, 0, 0.2016], ["K", "6c", 0, 0, 0.3955], ["Na", "3a", 0, 0, 0], ["F", "3b", 0, 0, 0.5], ["F", "6c", 0, 0, 0.0965], ["F", "6c", 0, 0, 0.3063]]}}, "values": {"formation_energy_eV_per_atom": -2.909, "energy_above_hull_meV_per_atom": 24, "cohesive_energy_eV_per_atom": 3.8, "band_gap_eV": 6.84, "gap_is_direct": true, "least_direct_gap_eV": 6.84, "density_g_per_cm3": 2.62, "volume_Å3_per_atom": 17.36, "magnetic_order": "none", "dimensions_of_bonding": 3, "is_polar": false, "nearest_neighbours_Å": {"Na–F": 2.43, "K–F": 2.63}, "neighbours": {"K1": "6 F at 2.63 Å [KF₆ octahedron]", "K2": "6 F at 2.63 Å [KF₆ octahedron]", "Na": "6 F at 2.43 Å [NaF₆ octahedron, angles 83 to 97°]", "F1": "6 K at 2.63 Å", "F2": "6 K at 2.63 Å", "F3": "3 Na at 2.43 Å and 3 K at 2.63 Å"}, "shortest_distances_of_other_pairs_Å": {"K–Na": 3.5, "K–K": 3.65, "Na–Na": 3.65}, "lowest_mixture_of_other_formulas": [{"formula": "KF", "space_group": "Fm-3m", "share_of_atoms": 0.8, "formation_energy_eV_per_atom": -2.929, "structure_is_from": "the Materials Project"}, {"formula": "NaF", "space_group": "Fm-3m", "share_of_atoms": 0.2, "formation_energy_eV_per_atom": -2.951, "structure_is_from": "the Materials Project"}], "energy_above_that_mixture_meV_per_atom": 24}, "notes_on_the_results": {"notes": ["Through its 6 F, Na shares edges with 6 Na. That count leaves out K.", "The relaxed crystal is itself among the listed phases, one from Alexandria.", "No moments survive from a start with parallel spins.", "The band gap is direct, at Γ."]}, "run_times": {"relaxation_and_ground_state": ["The learned potential PET-MAD, first guess at the structure, which DFT may not use (10 atoms): 9 s on 4 vCPUs (AMD EPYC).", "r²SCAN single point, 2 runs (10 atoms): 6 s (64 k-points, spin-polarised) and 11 s (200 k-points) on 4 vCPUs (Intel Xeon).", "r²SCAN relaxation (10 atoms, 64 k-points, 4 steps): 15 s on 4 vCPUs (Intel Xeon).", "r²SCAN single point with band energies, 2 runs (10 atoms, 64 k-points): 8 s (bands at 22 k-points) and 11 s (bands at 58 k-points) on 4 vCPUs (Intel Xeon).", "Together these used 4.0 vCPU-minutes."]}}